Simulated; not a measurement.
{"formula": "C13H10ClNO3S", "space_group": "P-1", "property": "band gap under pressure", "method": {"name": "r²SCAN+rVV10, from cells of slightly less and more volume with the shape and atoms relaxed, at 0 K", "program": "dft", "known_error": "In our tests of r²SCAN on nine mostly stiff crystals without moments, the gap's dE/d ln V was on average 1.0 eV from the measured one and its dE/dP 7 meV per GPa, though a soft crystal's error per GPa can be many times that."}, "notes": ["Its molecules, chains or layers are only weakly bound to one another, so the modulus, and any slope per GPa, is rough.", "The remaining notes are on the crystal's structure and ground state.", "In a crystal of molecules, the gap in r²SCAN+rVV10 was typically 35 to 45% narrower than by G₀W₀ in our tests."], "caution": "Some of these results are doubtful; see the notes after them.", "structure": {"cell": {"a": 7.891, "b": 9.135, "c": 9.392, "alpha": 75.23, "beta": 66.5, "gamma": 78.83}, "sites": [["C", "2i", 0.0345, 0.0126, 0.2078], ["C", "2i", 0.0379, 0.1427, 0.2574], ["C", "2i", 0.1029, 0.8173, 0.6081], ["C", "2i", 0.1072, 0.0811, 0.7036], ["C", "2i", 0.1441, 0.5546, 0.1555], ["C", "2i", 0.1675, 0.6492, 0.009], ["C", "2i", 0.2446, 0.0447, 0.5654], ["C", "2i", 0.2446, 0.9115, 0.519], ["C", "2i", 0.2716, 0.546, 0.2258], ["C", "2i", 0.3158, 0.7371, 0.9329], ["C", "2i", 0.392, 0.8751, 0.3707], ["C", "2i", 0.4226, 0.633, 0.1492], ["C", "2i", 0.4424, 0.73, 0.0035], ["H", "2i", 0.0258, 0.4889, 0.2166], ["H", "2i", 0.0666, 0.6557, 0.956], ["H", "2i", 0.1001, 0.716, 0.5693], ["H", "2i", 0.1426, 0.9849, 0.0999], ["H", "2i", 0.1114, 0.181, 0.7438], ["H", "2i", 0.1504, 0.2135, 0.1902], ["H", "2i", 0.354, 0.1175, 0.4927], ["H", "2i", 0.3325, 0.8131, 0.82], ["H", "2i", 0.4175, 0.6495, 0.4927], ["H", "2i", 0.4456, 0.198, 0.0522], ["O", "2i", 0.2723, 0.2748, 0.8805], ["O", "2i", 0.3622, 0.5158, 0.6923], ["O", "2i", 0.4491, 0.9678, 0.2489], ["N", "2i", 0.462, 0.7215, 0.385], ["S", "2i", 0.415, 0.3646, 0.7658], ["Cl", "2i", 0.2349, 0.4279, 0.4092]], "relaxed_in": "r²SCAN+rVV10", "starting_structure": "a measured one from the Crystallography Open Database"}, "values": {"gap_slope_with_pressure_meV_per_GPa": -83.6, "gap_slope_with_log_volume_eV": 1.14, "least_direct_gap_slope_with_log_volume_eV": 0.8, "hydrostatic_bulk_modulus_GPa": 13.6}, "ground_state": {"method": "r²SCAN+rVV10", "program": "dft", "energy_above_hull_meV_per_atom": 286, "band_gap_eV": 3.8, "magnetic_order": "none"}, "notes_on_the_results": {"notes": ["With 2% less and more volume (steps of 0.02 in ln V), and the shape and atoms relaxed, the pressure changes by +0.30 and −0.25 GPa, which is a bulk modulus of 13.6 GPa. Each 1% of volume changes a by 0.36%, b by 0.30% and c by 0.39%, and the angles too.", "The r²SCAN+rVV10 gap changes by −25 meV when squeezed and by +21 meV when stretched, so dE/d ln V is 1.14 eV and dE/dP is −83.6 meV per GPa.", "The least direct gap changes by −18 meV when squeezed and by +14 meV when stretched, so its dE/d ln V is 0.80 eV and its dE/dP is −58.5 meV per GPa.", "A slope of under 1 eV in the volume is within the method's error, so even its sign is unsure.", "The remaining notes are on the crystal's structure and ground state.", "Its volume ends 6% smaller than in the measured structure from which it began. The calculation leaves out thermal and zero-point expansion."]}, "run_times": {"this_property": ["r²SCAN+rVV10 relaxation in a fixed cell, 11 runs (58 atoms, 72 k-points): from 56 s (1 step) to 4.3 min (10 steps) on 16 vCPUs (Intel Xeon), summing to 23 min.", "r²SCAN+rVV10 single point with band energies, 3 runs (58 atoms, 18 k-points, bands at 66 k-points): 25 to 40 s each on 16 vCPUs (Intel Xeon), summing to 94 s.", "Together these used 6.7 vCPU-hours."]}}